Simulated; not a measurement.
{"formula": "Fr2RbTlCl6", "space_group": "Fm-3m", "property": "electric field gradients and quadrupole couplings", "method": {"name": "r²SCAN+rVV10", "program": "dft", "known_error": "In our tests on 74 crystals, 83 quadrupole couplings of various elements lay typically 10% from the measured ones, and within 25% four times in five, though small ones can be far off."}, "notes": ["The gradients are for atoms at rest. Vzz is the tensor's principal value of largest size. A coupling is the size of eQVzz/h, for the isotope's tabulated quadrupole moment Q (Stone, IAEA, INDC(NDS)-0833, 2021).", "Spin–orbit coupling is left out, which can move the gradients at and beside Tl. In our tests it moved some heavy elements' by next to nothing, and Bi's in Bi₂Se₃ by over half.", "The remaining notes are on the crystal's structure and ground state.", "Nearly all the compounds of Fr from which the hull is built are copies of like elements' compounds, so a missing competing phase is likelier than usual.", "The gap of a halide in r²SCAN+rVV10 is typically 25 to 35% too narrow, by our tests."], "structure": {"cell": {"a": 11.23}, "sites": [["Fr", "8c", 0.25, 0.25, 0.25], ["Rb", "4a", 0, 0, 0], ["Tl", "4b", 0.5, 0.5, 0.5], ["Cl", "24e", 0.2702, 0, 0]], "relaxed_in": "r²SCAN+rVV10", "starting_structure": "a guess, made by putting other elements into another crystal's structure, with its cell estimated from like compounds, by learned potentials and a fit to DFT's volumes"}, "values": {"sites": {"Fr": {"Vzz_1e21_V_per_m2": 0.0}, "Rb": {"Vzz_1e21_V_per_m2": 0.0}, "Tl": {"Vzz_1e21_V_per_m2": 0.0}, "Cl": {"Vzz_1e21_V_per_m2": 11.8, "asymmetry": 0.0, "Vzz_axis": "along ⟨100⟩ (towards a neighbouring Tl)", "isotope": "35Cl", "quadrupole_coupling_size_MHz": 23.3, "highest_NQR_line_MHz": 11.7}}}, "ground_state": {"method": "r²SCAN+rVV10", "program": "dft", "energy_above_hull_meV_per_atom": 21, "magnetic_order": "none"}, "notes_on_the_results": {"notes": ["Among the atoms of Cl, Vzz lies along 3 different directions.", "By Löwdin's projections, Cl's p orbital along the axis of Vzz holds 1.71 electrons, and the two across it 1.94 each on average. These counts move charge from anions to cations, so they compare only between sites with like neighbours, and to about 0.03 electron. In our tests such counts followed large changes of a gradient, but not always those of about 10%."]}, "run_times": {"this_property": ["r²SCAN+rVV10 single point with electric field gradients (10 atoms, 5×5×5 k-mesh): 26 s on 4 vCPUs (Intel Xeon).", "r²SCAN+rVV10 single point (10 atoms, 5×5×5 k-mesh): 26 s on 4 vCPUs (Intel Xeon).", "Together these used 3.5 vCPU-minutes."]}}